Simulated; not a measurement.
{"material": "amorphous Si₄₉H₂₄N₁₅C₁₂ at 2.322 g/cm³", "family": "covalent amorphous films", "design": {"base": "Si", "second": "N", "second_percent": 15, "third": "C", "third_percent": 12, "fourth": "H", "fourth_percent": 24, "packing": 96}, "nominal_atomic_percent": {"C": 12.0, "H": 24.0, "N": 15.0, "Si": 49.0}, "method": "One cell of this glass, which learned potentials quenched from the melt and DFT then relaxed. One cell's values scatter about the glass's. Springs hindered gas molecules from forming while it was hot, and where there is Si they also hinder any O from bonding to C or H. The density is an input. So fast a quench leaves far more dangling bonds than a real film has, and the composition may really crystallise or unmix. VASP then calculated the cells in r²SCAN+rVV10 at one k-point, without spin. A cell counts as relaxed if no force is over 0.15 eV/Å. A learned potential proposes how the ions follow a strain or a field, and directions in which it slides are pinned. That can leave one cell's modulus a fifth too high. The moduli are Voigt's averages, an upper bound. Neighbours are counted within 0.4 Å of the sum of their covalent radii but not across four-membered rings, and their means are over the atoms other than hydrogen. The mean bond length averages each kind of bond's median, and leaves out bonds to hydrogen. The formation energy is from the elements' crystals and molecules, whose runs had their own cutoff and k-meshes, with no correction. The electrons' responses are plain r²SCAN's. The spectrum is of independent electrons on a finer mesh, with the empty bands raised by HSE06's shift. The index is at 633 nm, from ε∞ in a finite field, with that spectrum's dispersion. A defect's absorption can pull a cell's index below √ε∞.", "check_against_measurements": {"summary": "Against measurements on deposited films, at their measured densities, this method's mean error, and its root-mean-square error in a change, were: Young's modulus 15% high and 31% (9 cases, and 4 with no value); index 31% high and 76% (10 cases, and 7 with no value); dielectric constant κ 4% low and 23% (13 cases, and 1 with no value). Over amorphous materials of all sorts, they were 1% high and 2% for 50 bond lengths, and 1% high and 13% for 53 coordination numbers. The index did no better than predicting no change. No formation energy or thermal conductivity was compared.", "properties": {"Young's modulus": {"bar": "missed, with an error in a change of 31%, against a bar of 22% and 143% for predicting no change", "least_change_taken_as_resolved": "37%"}, "dielectric constant κ": {"bar": "missed, with an error in a change of 23%, against a bar of 15% and 40% for predicting no change", "least_change_taken_as_resolved": "27%"}, "mean bond length": {"bar": "missed, with an error in a change of 2.7% among films, against a bar of 2% and 22% for predicting no change", "least_change_taken_as_resolved": "4%"}, "mean coordination number": {"bar": "missed, with an error in a change of 13% (15% among films), against a bar of 10% and 69% for predicting no change", "least_change_taken_as_resolved": "17%"}}, "failed": {"refractive index": "an error in a change of 76%, against a bar of 3.5% and 18% for predicting no change"}}, "atoms_in_the_cell": {"C": 14, "H": 28, "N": 18, "Si": 58}, "density_g_per_cm3": 2.322, "youngs_modulus_gpa": 115.27, "mean_coordination": 3.811, "mean_bond_length_angstrom": 2.052, "formation_energy_ev_per_atom": -0.162, "pressure_gpa": 0.951, "bulk_modulus_gpa": 74.817, "shear_modulus_gpa": 46.36, "hse06_gap_between_levels_at_gamma_ev": 0.209, "failures": ["It gave no response to a field. Its ε∞ was very uneven or far too large, as a level in the gap can make it, and is left out."], "structure_from_the_learned_potential": {"cubic_cell_side_angstrom": 11.411, "positions_angstrom": {"C": [[5.429, 11.336, 1.017], [2.386, 0.537, 0.533], [9.788, 11.078, 7.884], [7.59, 0.213, 5.036], [1.331, 9.305, 5.872], [4.445, 0.784, 9.605], [3.827, 9.407, 10.694], [6.297, 2.603, 11.348], [2.342, 9.214, 4.701], [0.058, 8.524, 5.582], [3.145, 3.313, 10.638], [8.095, 3.553, 4.439], [6.979, 6.473, 5.534], [7.887, 5.632, 8.524]], "H": [[10.425, 11.272, 8.746], [2.849, 0.342, 4.602], [6.993, 3.456, 6.683], [8.246, 2.716, 5.108], [10.796, 8.516, 6.439], [6.684, 5.527, 5.968], [7.805, 10.661, 5.506], [9.129, 0.517, 7.737], [0.775, 9.317, 8.512], [9.186, 10.189, 8.068], [10.406, 10.928, 6.999], [9.895, 2.57, 6.431], [2.718, 8.196, 4.594], [1.051, 10.368, 5.969], [7.474, 5.343, 7.56], [7.039, 3.823, 4.464], [2.869, 9.276, 10.19], [0.279, 7.489, 5.318], [10.907, 8.959, 4.752], [7.637, 0.096, 3.96], [8.925, 7.91, 7.269], [1.759, 9.375, 3.78], [7.578, 6.275, 4.651], [8.39, 0.884, 5.338], [8.677, 4.397, 4.803], [7.58, 7.048, 6.229], [0.422, 1.59, 5.148], [9.652, 6.664, 4.217]], "N": [[1.652, 1.078, 9.197], [4.961, 1.948, 4.919], [5.497, 3.474, 8.788], [5.745, 9.862, 8.351], [8.061, 2.559, 8.919], [8.181, 10.511, 1.046], [3.154, 10.228, 7.805], [5.241, 7.143, 9.101], [2.796, 1.534, 6.988], [6.533, 9.025, 10.843], [6.24, 1.067, 7.391], [2.585, 7.487, 8.157], [7.751, 1.646, 2.199], [4.68, 8.128, 6.468], [4.224, 5.516, 6.856], [9.28, 1.513, 11.34], [7.212, 0.157, 10.025], [4.932, 10.703, 5.672]], "Si": [[10.762, 8.633, 2.139], [4.53, 2.285, 3.215], [4.187, 7.004, 7.676], [8.941, 0.604, 1.426], [5.987, 0.083, 8.811], [3.976, 11.233, 11.2], [9.765, 7.705, 10.356], [3.003, 4.622, 0.588], [10.773, 4.085, 9.757], [4.658, 9.738, 7.026], [5.933, 0.684, 5.704], [5.296, 8.804, 9.693], [7.591, 7.726, 11.247], [4.821, 2.578, 10.151], [0.533, 4.773, 3.371], [1.282, 6.151, 0.05], [0.573, 11.335, 0.532], [10.904, 2.908, 2.375], [0.641, 1.222, 3.493], [1.927, 9.03, 7.626], [1.479, 8.123, 1.195], [4.1, 6.102, 3.72], [3.726, 8.556, 0.977], [4.278, 4.043, 7.726], [11.344, 9.179, 11.245], [4.482, 6.328, 1.411], [6.575, 6.161, 9.758], [3.677, 10.546, 4.444], [6.992, 4.373, 11.285], [3.784, 2.616, 6.041], [0.773, 4.752, 5.761], [6.103, 1.651, 1.553], [8.428, 9.046, 1.965], [6.837, 10.591, 0.003], [7.823, 1.718, 10.404], [5.507, 7.47, 5.038], [2.706, 3.751, 2.693], [8.484, 5.202, 1.584], [8.593, 3.108, 2.724], [6.721, 2.653, 7.87], [2.446, 4.137, 9.065], [11.202, 5.566, 7.831], [3.188, 4.895, 5.485], [1.605, 6.323, 9.062], [10.296, 6.406, 2.882], [6.753, 6.806, 1.894], [10.918, 2.239, 0.007], [1.485, 2.302, 7.949], [6.535, 8.74, 3.337], [1.842, 1.871, 10.758], [3.067, 0.457, 8.356], [10.39, 5.693, 0.01], [10.795, 11.016, 2.534], [8.524, 4.154, 9.492], [2.568, 1.403, 2.233], [11.369, 2.661, 6.319], [4.856, 10.078, 2.379], [9.289, 6.845, 8.236]]}}, "structure_relaxed_by_dft": {"cubic_cell_side_angstrom": 11.411, "positions_angstrom": {"C": [[5.434, 11.339, 1.01], [2.41, 0.537, 0.542], [9.893, 11.111, 7.852], [7.613, 0.165, 5.023], [1.292, 9.379, 5.917], [4.474, 0.79, 9.605], [3.822, 9.401, 10.71], [6.329, 2.598, 11.336], [2.29, 9.303, 4.743], [0.028, 8.581, 5.631], [3.193, 3.339, 10.626], [8.11, 3.516, 4.459], [6.838, 6.359, 5.403], [7.877, 5.656, 8.478]], "H": [[10.636, 11.266, 8.637], [2.855, 0.411, 4.682], [7.025, 3.448, 6.66], [8.278, 2.686, 5.138], [10.777, 8.548, 6.501], [6.53, 5.426, 5.87], [7.823, 10.639, 5.557], [9.237, 0.569, 7.809], [0.798, 9.328, 8.588], [9.298, 10.224, 8.08], [10.394, 10.978, 6.891], [9.886, 2.61, 6.482], [2.643, 8.272, 4.619], [1.006, 10.441, 6.047], [7.495, 5.368, 7.497], [7.043, 3.752, 4.476], [2.847, 9.257, 10.234], [0.274, 7.55, 5.356], [10.855, 9.01, 4.809], [7.598, 11.367, 3.956], [8.888, 7.939, 7.251], [1.711, 9.474, 3.816], [7.384, 6.128, 4.488], [8.443, 0.841, 5.23], [8.665, 4.381, 4.83], [7.519, 6.911, 6.056], [0.391, 1.62, 5.167], [9.692, 6.525, 4.373]], "N": [[1.689, 1.106, 9.215], [5.0, 1.952, 4.92], [5.516, 3.49, 8.779], [5.748, 9.851, 8.349], [8.058, 2.56, 8.922], [8.167, 10.482, 1.053], [3.167, 10.246, 7.799], [5.207, 7.127, 9.091], [2.812, 1.545, 6.993], [6.527, 9.009, 10.825], [6.254, 1.063, 7.392], [2.572, 7.5, 8.143], [7.768, 1.618, 2.211], [4.666, 8.135, 6.46], [4.214, 5.508, 6.827], [9.283, 1.509, 11.352], [7.228, 0.141, 10.034], [4.94, 10.717, 5.668]], "Si": [[10.657, 8.598, 2.216], [4.551, 2.283, 3.222], [4.166, 7.0, 7.655], [8.956, 0.573, 1.429], [6.004, 0.073, 8.815], [3.985, 11.238, 11.187], [9.785, 7.684, 10.383], [3.057, 4.658, 0.558], [10.751, 4.023, 9.666], [4.663, 9.743, 7.022], [5.972, 0.677, 5.706], [5.271, 8.793, 9.691], [7.601, 7.708, 11.198], [4.855, 2.575, 10.144], [0.566, 4.744, 3.335], [1.303, 6.162, 0.048], [0.581, 11.328, 0.467], [10.914, 2.887, 2.346], [0.623, 1.211, 3.481], [1.924, 9.064, 7.653], [1.513, 8.034, 1.348], [3.74, 6.369, 3.666], [3.729, 8.554, 1.001], [4.284, 4.037, 7.725], [11.329, 9.121, 11.407], [4.545, 6.317, 1.444], [6.55, 6.141, 9.727], [3.647, 10.601, 4.476], [6.99, 4.389, 11.299], [3.809, 2.615, 6.035], [0.788, 4.775, 5.72], [6.126, 1.653, 1.538], [8.356, 9.079, 2.061], [6.832, 10.573, 0.003], [7.834, 1.712, 10.409], [5.396, 7.459, 4.996], [2.686, 3.694, 2.597], [8.579, 5.162, 1.571], [8.624, 3.075, 2.739], [6.737, 2.654, 7.854], [2.45, 4.148, 9.054], [11.199, 5.589, 7.805], [3.19, 4.883, 5.449], [1.608, 6.335, 9.058], [10.278, 6.38, 2.989], [6.841, 6.842, 1.864], [10.977, 2.167, 11.4], [1.501, 2.3, 7.954], [6.471, 8.766, 3.351], [1.883, 1.919, 10.792], [3.093, 0.469, 8.372], [10.426, 5.617, 11.355], [10.839, 10.977, 2.486], [8.507, 4.178, 9.469], [2.603, 1.353, 2.256], [11.359, 2.708, 6.352], [4.818, 10.121, 2.381], [9.279, 6.882, 8.226]]}}, "run_times": ["melt and quenches on learned NEPs in LAMMPS, and an anneal on PET-MAD-S 1.6, 6 runs (118 to 123 atoms): 3,126 to 3,483 s each on 4 vCPUs (Intel Xeon).", "r²SCAN+rVV10 relaxation in VASP, 5 runs (118 to 123 atoms): 382 to 740 s each on 16 vCPUs (AMD EPYC, Intel Xeon).", "r²SCAN response to a field in VASP, with no result: 55 s on 16 vCPUs (Intel Xeon).", "r²SCAN+rVV10 elastic constants in VASP, 5 runs (118 to 123 atoms): 583 to 1,111 s each on 16 vCPUs (AMD EPYC, Intel Xeon).", "HSE06 levels in VASP, 3 runs (118 atoms): 94 to 127 s each on 16 vCPUs (AMD EPYC, Intel Xeon).", "r²SCAN optical spectrum in VASP, 3 runs (118 atoms): 544 to 735 s each on 16 vCPUs (AMD EPYC, Intel Xeon).", "r²SCAN response to a field in VASP, 2 runs (118 atoms): 1,307 to 1,913 s each on 16 vCPUs (AMD EPYC).", "r²SCAN+rVV10 force constants in VASP, 2 runs (118 atoms): 460 to 540 s each on 16 vCPUs (AMD EPYC, Intel Xeon)."]}